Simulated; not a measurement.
{"formula": "Co3Pt", "space_group": "Pmm2", "property": "Bader charges", "method": {"name": "r²SCAN, with Bader's analysis of the density", "program": "our DFT code", "known_error": "In our tests on over 100 crystals, our DFT code's and VASP's mean charges of an element differed by 0.01 e in the median, and by about 0.3 e at most, in perchlorates, where our DFT code's match a calculation with all the electrons."}, "notes": ["Sites are numbered by element in the order of the structure's list, and are given only where an element's atoms differ by 0.05 e or more.", "A Bader charge is not an oxidation state: in a salt it's usually smaller, and in an alloy it also counts how the atoms share the space.", "Our own script averages the atoms' charges, and gives any maximum of the density on a bond between two like atoms of a non-metal or metalloid to those atoms.", "Electrons between the atoms, as in an electride, count as an atom's unless the density has a maximum there.", "The values leave out spin–orbit coupling.", "The remaining notes are on the crystal's structure and ground state.", "r²SCAN puts the magnetic metals Cr, Fe and Co too low in energy beside many of their compounds, so one that has been made can seem unstable, most of all where that element is among its competing phases.", "r²SCAN can give a metal moments that are too large, or that the real one lacks, and can choose the wrong order."], "caution": "The crystal's structure or ground state is in some doubt; see the notes after the results.", "values": {"mean_charges_e": {"Co": 0.25, "Pt": -0.76}, "charges_of_unlike_sites_e": {"Co1": 0.3, "Co2": 0.29, "Co3": 0.18}, "mean_basin_volumes_Å3": {"Co": 10.6, "Pt": 16.6}}, "structure": {"cell": {"a": 2.637, "b": 4.12, "c": 4.448}, "sites": [["Co", "1a", 0, 0, 0], ["Co", "1b", 0, 0.5, 0.3201], ["Co", "1c", 0.5, 0, 0.4696], ["Pt", "1d", 0.5, 0.5, 0.8208]], "relaxed_in": "r²SCAN", "starting_structure": "a calculated one from the Alexandria database"}, "ground_state": {"method": "r²SCAN", "program": "our DFT code", "energy_above_hull_meV_per_atom": 71, "magnetic_order": "ferromagnetic"}, "notes_on_the_results": {"notes": ["The remaining notes are on the crystal's structure and ground state.", "The crystal lies 71 meV per atom above another structure of this formula, one from the Materials Project in space group P6_3/mmc."]}, "run_times": {"this_property": ["Our DFT code, r²SCAN single point with Bader charges (4 atoms, 4,356 k-points, spin-polarised): 85 s on 16 vCPUs (AMD EPYC)."]}}